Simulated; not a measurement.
{"formula": "Ca5MgTe6", "space_group": "C2/m", "property": "point defect", "of": {"defect": "Al on Mg's site"}, "method": {"name": "r²SCAN+rVV10 supercell at one k-point, searched from several starting structures in PBEsol, corrected for its size, and set against HSE06's band edges", "program": "VASP 6.6.1, with our DFT code for the band edges and the permittivity, and pydefect 0.10.1 for the correction"}, "notes": ["Charges from +1 to −1 were calculated, in a supercell of 48 atoms whose images lie 11.8 Å apart. There, at one mean-value k-point, away from Γ, VASP relaxed eleven defect structures with PBEsol, and then, with r²SCAN+rVV10, the best at each charge that the defect held. A relaxation stops, often at its first step in the second functional, once it is predicted to gain under 4 meV more in the first or 8 meV in the second, and that gain is counted. One that runs out of steps may have up to 50 meV left. The size correction (after Kumagai and Oba) uses a static permittivity of 13.2 to 13.5 by axis.", "Only the nearest neighbours are listed, so longer bonds may be left out.", "The remaining notes are on the crystal's structure and ground state.", "The gap in r²SCAN+rVV10 is typically 20 to 30% too narrow, by our tests.", "With spin–orbit coupling a gap in r²SCAN+rVV10 is usually too narrow, so it needn't be nearer the real one than the gap without."], "structure": {"cell": {"a": 7.693, "b": 13.328, "c": 7.691, "beta": 109.49}, "sites": [["Ca", "2a", 0, 0, 0], ["Ca", "4g", 0, 0.3307, 0], ["Ca", "4h", 0, 0.166, 0.5], ["Mg", "2d", 0, 0.5, 0.5], ["Te", "4i", 0.2592, 0, 0.7438], ["Te", "8j", 0.2425, 0.3384, 0.7435]], "relaxed_in": "r²SCAN+rVV10", "starting_structure": "a calculated one from the Alexandria database"}, "values": {"host_band_gap_eV": 2.37, "stable_charges": [1, 0, -1], "transition_levels": [{"charges": "+1/0", "above_valence_band_eV": 1.29, "below_conduction_band_eV": 1.08}, {"charges": "0/-1", "above_valence_band_eV": 1.67, "below_conduction_band_eV": 0.7}], "formation_energy_with_fermi_level_at_valence_band_top_eV": {"+1": -0.21, "0": 1.08, "-1": 2.75}, "formation_energy_with_fermi_level_in_mid_gap_eV": 0.98, "growth_for_these_energies": {"favours_the_defect": "most", "chemical_potentials_from_elements_at_0_K_eV": {"Al": 0.0, "Mg": -1.14}, "in_equilibrium_with": ["the phases into which the crystal would decompose, in its place", "elemental Al", "solid MgTe from the Materials Project", "solid MgAl₂Te₄ (structure by analogy)"]}, "unpaired_electrons": {"+1": 0, "0": 1, "-1": 0}, "capture_of_a_carrier": {"charge_before": 0, "captures": "hole", "zero_phonon_line_eV": 1.29, "relaxation_energy_eV": 0.33, "mean_phonon_energy_meV": 16, "huang_rhys_factor": 20.5, "classical_barrier_to_nonradiative_capture_eV": 0.7, "emission_peak_if_radiative_eV": 0.96, "emission_width_at_300_K_eV": 0.31}}, "ground_state": {"method": "r²SCAN+rVV10", "program": "our DFT code", "energy_above_hull_meV_per_atom": 21, "magnetic_order": "none"}, "repeats": [{"of": "the study of a defect", "report": ["With r²SCAN+rVV10, our DFT code recomputed the charge states that are stable or nearly so, on VASP's structures, with its own PAW files and elemental energies. The conditions of growth, the permittivity and HSE06's shift of the band edges weren't recomputed. Our DFT code's orbitals weren't examined, so VASP's runs decide which states count, and which of them move with a band edge. VASP's values are in brackets. Counting from the valence-band top, it has (+1/0) at 1.30 eV (1.29 eV); (0/−1) at 1.67 eV (1.67 eV). The defect's formation energy in mid-gap is 0.97 eV (0.98 eV), and its emission peaks at 0.97 eV (0.96 eV). The band is 0.31 eV wide (0.31 eV) at 300 K, but that keeps the phonons' energy from VASP's forces. The light is that of the transition that was picked from VASP's levels, and its relaxation is 0.33 eV (0.33 eV)."], "run_times": {"this_calculation": ["Our DFT code, r²SCAN+rVV10 single point, 5 runs (48 atoms, 1 k-point): from 38 s (charged cell) to 1.7 min (spin-polarised) on 4 vCPUs (Intel Xeon), summing to 4.5 min.", "pydefect, finite-size charge corrections, 3 runs: 2 s each on 4 vCPUs (Intel Xeon), summing to 6 s.", "Our DFT code, r²SCAN+rVV10 single point with band energies (12 atoms, 4×4×4 k-mesh, bands at 4 k-points): 23 s on 4 vCPUs (Intel Xeon).", "Our DFT code, r²SCAN+rVV10 single point with band energies (12 atoms, 4×4×4 k-mesh, bands at 26 k-points): 16 s on 16 vCPUs (Intel Xeon).", "Together these used 24 vCPU-minutes."]}}], "notes_on_the_results": {"notes": ["Aligned by the mean electrostatic potential, HSE06's valence-band top lies 0.24 eV below r²SCAN+rVV10's, and its conduction-band bottom 0.17 eV above r²SCAN+rVV10's, whose gap is 1.96 eV with the supercell's settings. These values leave out spin–orbit coupling, which narrows the ground state's gap by 0.27 eV. Unless it is said below, a deep level stays put while those edges move, so its depth changes by that edge's shift.", "At a charge of +1, it has 6 Te at 2.90 Å, where Mg had 6 Te at 3.05 Å. At a charge of 0, with one unpaired electron and 48% of the atoms' spin on one Al, it has 6 Te at 3.01 Å, where Mg had 6 Te at 3.05 Å. At a charge of −1, it has 6 Te at 3.14 Å, where Mg had 6 Te at 3.05 Å.", "These energies put the crystal 21 meV per atom above its competing phases of other formulas, which is within the functional's error, so it is taken as level with them, which narrows the chemical potentials' range or fixes them.", "At a charge of 0 the defect can capture a hole from the valence-band top, which frees 1.29 eV. The atoms then move, by 3.1 amu^½ Å in mass-weighted distance, and give 0.33 eV to phonons, so the emission peaks at 0.96 eV. Of that relaxation, 0.15 eV is the correction for the cell's size, mostly for the ions' polarisation beyond it. The motion and its forces are only those within the cell. By the forces that set off that motion, the phonons' mean energy is 16 meV, and so the Huang–Rhys factor is 20. That makes the band 0.17 eV wide at half its height in the cold, and 0.31 eV at 300 K. The two states' parabolas cross 0.70 eV up, which is the classical barrier to capture without light. Any error in HSE06's gap passes into these energies. Stiff modes rule the phonons' mean energy, so the Huang–Rhys factor is a lower bound. In our tests in GaN, this method's emission peaks were 0.15 to 0.9 eV too low.", "With the Fermi level less than 0.21 eV above the valence-band top its energy is below zero, so it would form until it had pushed the Fermi level back."], "on_the_method": {"known_error": "Twenty donors' levels were 0.15 eV from measured ones on average, but the seven deeper than 0.1 eV were 0.4 off and the worst 1.4; formation energies were 0.5 eV off for Schottky and Frenkel pairs, nearly all in halides, and a like calculation of neutral oxygen vacancies was 0.8 eV off."}}, "run_times": {"this_property": ["Our DFT code, r²SCAN single point, 2 runs (12 atoms): 12 s (3×3×3 k-mesh) and 20 s (5×5×5 k-mesh) on 4 vCPUs (AMD EPYC).", "Our DFT code, r²SCAN single point with band energies (12 atoms, 3×3×3 k-mesh, bands at 73 k-points): 13 s on 16 vCPUs (AMD EPYC).", "Our DFT code, r²SCAN single point with band energies, 2 runs (12 atoms, 3×3×3 k-mesh): 17 s (bands at 23 k-points) and 18 s (bands at 32 k-points) on 4 vCPUs (AMD EPYC).", "Our DFT code, HSE06 single point with band energies, 2 runs (12 atoms, 3×3×3 k-mesh): 82 s (bands at 1 k-point) and 2.7 min (bands at 3 k-points) on 16 vCPUs (AMD EPYC).", "Our DFT code, r²SCAN single point with band energies (12 atoms, 4×4×4 k-mesh, bands at 4 k-points): 11 s on 4 vCPUs (AMD EPYC).", "Our DFT code, r²SCAN DFPT Γ-point phonons, permittivity and Born charges with their ground state (12 atoms, 36 k-points, further k-points of its own for the field's response): 73 s on 16 vCPUs (AMD EPYC).", "pydefect, finite-size charge corrections, 12 runs: 1 to 3 s each on 4 vCPUs (AMD EPYC), summing to 23 s.", "Its runs, timed or not, include those on the perfect crystal, and any on an element, but not those behind its hull of competing phases."]}}